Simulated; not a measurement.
{"formula": "Li3Sb", "space_group": "P6_3/mmc", "property": "band gap under pressure", "method": {"name": "r²SCAN, from cells of slightly less and more volume with the shape and atoms relaxed, at 0 K", "program": "dft", "known_error": "In our tests of r²SCAN on nine mostly stiff crystals without moments, the gap's dE/d ln V was on average 1.0 eV from the measured one and its dE/dP 7 meV per GPa, though a soft crystal's error per GPa can be many times that."}, "notes": ["The slopes leave out spin–orbit coupling, which can change them.", "The remaining notes are on the crystal's structure and ground state.", "With spin–orbit coupling a gap in r²SCAN is usually too narrow, so it needn't be nearer the real one than the gap without."], "caution": "Some of these results are doubtful; see the notes after them.", "structure": {"cell": {"a": 4.679, "c": 8.329}, "sites": [["Li", "2b", 0, 0, 0.25], ["Li", "4f", "1/3", "2/3", 0.5877], ["Sb", "2c", "1/3", "2/3", 0.25]], "relaxed_in": "r²SCAN", "starting_structure": "a measured one from the Crystallography Open Database"}, "values": {"gap_slope_with_pressure_meV_per_GPa": -54.4, "gap_slope_with_log_volume_eV": 1.6, "least_direct_gap_slope_with_log_volume_eV": null, "hydrostatic_bulk_modulus_GPa": 29.5}, "ground_state": {"method": "r²SCAN", "program": "dft", "energy_above_hull_meV_per_atom": 0, "band_gap_eV": 0.86, "band_gap_with_spin_orbit_eV": 0.66, "magnetic_order": "none"}, "notes_on_the_results": {"notes": ["With 2% less and more volume (steps of 0.02 in ln V), and the shape and atoms relaxed, the pressure changes by +0.61 and −0.57 GPa, which is a bulk modulus of 29.5 GPa. Each 1% of volume changes a by 0.31% and c by 0.37%.", "The r²SCAN gap changes by −34 meV when squeezed and by +30 meV when stretched, so dE/d ln V is 1.60 eV and dE/dP is −54.4 meV per GPa.", "The least direct gap changes by −3 meV when squeezed and by −20 meV when stretched. Those make no single slope. The squeezed side alone gives a dE/d ln V of 0.17 eV and the stretched side −1.00, and neither counts as a result.", "The remaining notes are on the crystal's structure and ground state.", "Without spin–orbit coupling, a narrow gap in r²SCAN of a compound of Sb, Te, Hg or Tl can be too wide as well as too narrow."]}, "run_times": {"this_property": ["r²SCAN relaxation in a fixed cell, 5 runs (8 atoms, 320 k-points): from 5 s (1 step) to 14 s (3 steps) on 4 vCPUs (AMD EPYC), summing to 46 s.", "r²SCAN single point with band energies, 3 runs (8 atoms): from 6 s (196 k-points, bands at 24 k-points) to 7 s (196 k-points, bands at 42 k-points) on 4 vCPUs (AMD EPYC), summing to 19 s.", "Together these used 4.3 vCPU-minutes."]}}